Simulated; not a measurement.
{"formula": "CsI3", "space_group": "Pnma", "property": "lattice thermal conductivity", "of": {"temperature_K": 300}, "method": {"name": "the phonons' Boltzmann equation with three-phonon, four-phonon and isotope scattering, and wave-like tunnelling between branches, on forces from r²SCAN+rVV10", "program": "The DFT code, phono3py 4.13 and FourPhonon 1.3, with our own scripts for the force constants", "known_error": "In our tests near 300 K, some in PBEsol, crystals that were too anharmonic for this method or had imaginary modes came out at 0.3 to 4 times the measured value."}, "notes": ["An element's sites are numbered in the order in which the structure lists them.", "Wavevectors q are in the reciprocal axes of the conventional cell.", "The values leave out spin–orbit coupling.", "The remaining notes are on the crystal's structure and ground state.", "The gap of a halide in r²SCAN+rVV10 is typically 25 to 35% too narrow, by our tests.", "With spin–orbit coupling a gap in r²SCAN+rVV10 is usually too narrow, so it needn't be nearer the real one than the gap without."], "caution": "Some of these results are doubtful; see the notes after them.", "structure": {"cell": {"a": 10.94, "b": 6.756, "c": 10.054}, "sites": [["Cs", "4c", 0.1724, 0.25, 0.0316], ["I", "4c", 0.1246, 0.25, 0.5486], ["I", "4c", 0.3368, 0.25, 0.3562], ["I", "4c", 0.4274, 0.25, 0.7613]], "relaxed_in": "r²SCAN+rVV10", "starting_structure": "a measured one from the Crystallography Open Database"}, "values": {"conductivity_W_per_m_K": null}, "ground_state": {"method": "r²SCAN+rVV10", "program": "dft", "energy_above_hull_meV_per_atom": 0, "magnetic_order": "none"}, "notes_on_the_results": {"notes": ["The conductivity isn't settled, since in displacements as large as thermal motion's at 300 K the cubic forces are 30.3% of the harmonic ones, and we trust force constants of the lattice at rest only up to 30%. Its phonons' widths are on average 6.7% of their frequencies. The fitted force constants give no imaginary phonon.", "The solution itself came to 0.24 W/(m K), as a mean over directions. That and the figures below may be far off, and count as no values. In our tests, crystals that were too anharmonic mostly came out at 0.4 to 0.9 times their measured conductivities, but CuI at 4 times. The force constants were fitted to the forces in 86 randomly displaced supercells, with Born charges found by perturbation theory with r²SCAN.", "By direction, the solution came to 0.26 W/(m K) along a, 0.22 along b and 0.23 along c.", "The heat capacity is 0.88 MJ/(m³ K). In displacements as large as classical thermal motion's, the cubic forces are 30% of the harmonic ones. The strongest bonds set that figure, which says little of a loosely held atom. Over all the modes, most of which carry little heat, the phonons' widths are on average 6.7% of their frequencies. Four-phonon collisions make 15% of the scattering of those that carry the heat.", "Half of the heat is carried by phonons below 17 cm⁻¹, and nine tenths below 50, in a spectrum that reaches 162 and whose widest gap runs from 111 to 139. Half is carried by free paths of over 4.2 nm, in modes that hold 1.8% of the heat capacity. Half is carried by phonons that are faster than 0.89 km/s, and half by those that live longer than 4.4 ps. These medians follow whichever modes still carry the heat, so more scattering can raise them.", "By frequency, in steps of 10 cm⁻¹ from zero, the shares of the heat are 23, 33, 17, 8, 9, 2 and 4%, with 4% above 70. By branch, counted from the lowest at each wavevector, the first 6 carry 21, 17, 23, 3, 3 and 3%, and the other 42 together 30%.", "These are the 8 modes with the largest shares of the heat on this mesh of 441 wavevectors, each with its number of equivalent wavevectors, its frequency, speed and lifetime, and their joint share: branch 3 at q = (1/7, 0, 0), ×2, 9 cm⁻¹, 2.0 km/s, 29 ps, 2.8%; branch 3 at q = (0, 0, 1/7), ×2, 9 cm⁻¹, 1.8 km/s, 24 ps, 2.3%; branch 3 at q = (0, 1/9, 0), ×2, 11 cm⁻¹, 1.9 km/s, 17 ps, 2.2%; branch 3 at q = (1/7, 1/9, 0), ×4, 13 cm⁻¹, 1.8 km/s, 11 ps, 2.0%; branch 3 at q = (1/7, 1/9, 1/7), ×8, 16 cm⁻¹, 1.6 km/s, 7.0 ps, 1.8%; branch 3 at q = (0, 1/9, 1/7), ×4, 13 cm⁻¹, 1.8 km/s, 10 ps, 1.7%; branch 3 at q = (1/7, 0, 1/7), ×4, 13 cm⁻¹, 1.8 km/s, 8.2 ps, 1.4%; branch 2 at q = (1/7, 1/9, 1/7), ×8, 10 cm⁻¹, 1.2 km/s, 10 ps, 1.4%. The modes nearest Γ also stand for the longer waves that the mesh misses, so their shares, and those of the lowest frequencies, depend on the mesh.", "It would be 13% higher without four-phonon scattering, the same with one isotope of each element, and the same by relaxation times, which treat every collision as resisting the flow. Tunnelling between modes gives 34% of it, or 0.08 W/(m K), which is left out of the shares of the heat above. Our own correction for the longest sound waves, which phono3py's mesh samples poorly, gives 7% of the conductivity. In grains of 100 nm, whose walls scatter every phonon, it is 0.22 W/(m K), or 92% as much. That includes 0.08 W/(m K) of tunnelling, which was calculated again with the walls' scattering added to the modes' widths. Of the heat in those grains, tunnelling aside, half is carried below 19 cm⁻¹ and nine tenths below 55, and the lowest three branches carry 57%. With tunnelling, the conductivity within such a grain is 0.24 W/(m K) along a, 0.20 along b and 0.22 along c. Tunnelling isn't calculated again for the mean values without four-phonon scattering and with one isotope of each element, but is held at 0.08 W/(m K).", "By the fitted force constants, the lowest optical mode at Γ is 22 cm⁻¹, moving the atoms mostly along b, with 55% of its kinetic energy on I (43% on I2 and 11% on I1) and 45% on Cs; and the lowest mode of the waves that double the cell, at q = (1/2, 0, 1/2), is 14 cm⁻¹, with 61% of its kinetic energy on I (29% on I2 and 22% on I3) and 39% on Cs. Under 40 cm⁻¹ the fit can be off by tens of cm⁻¹, and can hide a weak instability. A mode can be low because its atoms are heavy, so these shares needn't show which atom is held most loosely.", "At 300 K its phonons are strongly damped. Heat then also shifts their frequencies, which is left out, and can change the value by a third or more.", "A separate calculation of its harmonic spectrum, by frozen waves, found no imaginary mode at its own wavevectors."]}, "run_times": {"this_property": ["Drawing of randomly displaced supercells: 1 s on 4 vCPUs (AMD EPYC).", "r²SCAN+rVV10 single point, 88 runs: from 9 s (64 atoms, 1 k-point) to 38 s (80 atoms, 4 k-points) on 16 vCPUs, summing to 25 min.", "r²SCAN+rVV10 single point, 2 runs (48 atoms, 1 k-point): 20 to 28 s each on 4 vCPUs (AMD EPYC).", "r²SCAN DFPT permittivity and Born charges with their ground state (16 atoms, 24 k-points, further k-points of its own for the field's response): 26 s on 16 vCPUs (AMD EPYC).", "phono3py and FourPhonon, phonon Boltzmann transport with three-phonon scattering and randomly sampled four-phonon processes, after a fit of force constants to given forces (16 atoms, 441 three-phonon q-points): 6.8 min on 16 vCPUs (AMD EPYC).", "Together these used 8.5 vCPU-hours."]}}